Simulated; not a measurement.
{"property": "adsorption energy", "adsorbate": "SiH2Cl2", "adsorbate_name": "dichlorosilane", "adsorbate_formula": "H2Cl2Si", "surface": "bare Cu(110)", "series": ["Adsorption of the chlorosilanes on bare Cu(110), changing the number of Cl", "Adsorption of SiH2Cl2 on bare Cu, changing the face"], "definition": "The energy of the slab with one adsorbate, less those of the relaxed clean slab and the free adsorbate, so that a negative one means binding. It has no zero-point, thermal or spin–orbit term.", "method": "Plane-wave PAW DFT, with a dipole correction and Gaussian smearing of 0.2 eV, extrapolated to none. r²SCAN+rVV10 relaxed the slabs at a cutoff of 570 eV with a shifted 2×2 mesh, and their energies are single points with a shifted 4×4 mesh. rev-vdW-DF2 and vdW-DF2 each relaxed the lowest structure and its references again, with no search of its own (so a looser form may be lower in it) and with the slab scaled to its own lattice, at 510 eV (570 for vdW-DF2). The free adsorbate is in a box, at Γ with 0.01 eV of smearing. The DFT code's cutoffs are the middle of a smooth edge, and its single points have its search for lower electronic states. The slab's runs have no spin.", "slab": "The slab was cut from the bulk crystal, with 6 atomic layers. The lowest 2 are held at the bulk's places. Its cell has 72 Cu, and one adsorbate on one side, which is 0.93 per nm².", "search": "The learned potential PET-MAD with D3 and another learned potential proposed poses from 208 starts and 48 further moves. DFT took a few steps in 11 trials, and went on to relax 5. The search was for the whole molecule, and didn't look for its reactions, whose products may lie much lower. Starts were put in contact, so a barrier may lie between the gas and a structure here.", "known_errors": "Against 16 measured energies of NH₃ and small organic molecules on Cu, Ag, Au and Pt, r²SCAN+rVV10 failed our check. It missed them by 0.22 eV on average (31% of their mean), always binding too strongly, and changes between like cases by 0.22 eV (42%). The other methods' errors in the energies were 11% in rev-vdW-DF2, 34% in vdW-DF2 and 55% in RPBE (4 cases). None of those adsorbates had Cl or Si. Against the RPA on its own structures, on Cu, Ru, Mo and TiN, r²SCAN+rVV10 bound molecules more strongly by 0.42 eV on average (44%, in 38 cases), and atoms and radicals by 0.45 eV (12%, in 17). rev-vdW-DF2 did so by 21% and 13%. In 70 random cases, two searches that were at least as thorough as this one differed by over 0.05 eV in five (by up to 1.2 eV, or about 50%), and in a sixth only one of them found a minimum with the molecule whole. So a lower structure is missed in a few per cent or more. In 25 cases, 1.3 to 2 times the area moved the energy by 0.02 eV on average (1%), and 0.19 at most. On ten metallic faces two more held layers moved CO's and O's energies by 0.06 eV on average (2%), and by 0.13 at most.", "adsorption_energy_eV": {"r²SCAN+rVV10": -1.38, "rev-vdW-DF2": -0.87, "vdW-DF2": 0.47}, "agreement": "The functionals disagree on the sign, which is negative only in r²SCAN+rVV10 and rev-vdW-DF2. They span 1.85 eV, or 134% of r²SCAN+rVV10's value.", "lower_product_from_another_start": {"about": "So in r²SCAN+rVV10 the whole adsorbate is at best metastable. The barrier to this wasn't calculated and may be high, and other products may lie lower.", "binding": "It is split into ClH2Si (bonded to the surface's Cu) and Cl (bonded to the surface's Cu). Within the adsorbate 1 Si–Cl bond opened.", "energy_from_the_same_zero_eV": {"r²SCAN+rVV10": -2.12, "rev-vdW-DF2": -1.55, "vdW-DF2": -0.81}}, "in_r²SCAN+rVV10": {"geometry": {"about": "A bond here is a distance within 0.4 Å of the sum of two covalent radii, or 0.3 Å with H.", "binding": "Its Si is bonded to 5 Cu of the surface; 2 of its H are each bonded to 1 Cu of the surface; 2 of its Cl are each bonded to 1 Cu of the surface.", "bonds_to_the_surface": {"adsorbate Si (which had bonds to 2 Cl and 2 H) to surface Cu": {"ang": [2.4, 2.46, 2.46, 2.55, 2.55], "bond_index_ICOBI": [0.3, 0.14, 0.14, 0.15, 0.15]}, "adsorbate H (which had bonds to 1 Si) to surface Cu": {"ang": [1.63, 1.63], "bond_index_ICOBI": [0.13, 0.13]}, "adsorbate Cl (which had bonds to 1 Si) to surface Cu": {"ang": [2.37, 2.37], "bond_index_ICOBI": [0.13, 0.13]}}, "height_of_its_lowest_Si_over_the_outermost_Cu_ang": 1.22, "its_most_changed_bonds_free_and_adsorbed_ang": {"Si–H": [[1.473, 1.666], [1.473, 1.665]], "Si–Cl": [[2.04, 2.222], [2.04, 2.221]]}, "largest_move_in_the_slab_but_for_H_ang": {"Cu": 0.09}, "shortest_distance_to_its_periodic_images_ang": 7.58}, "parts_of_the_energy_eV": {"straining_the_slab": 0.13, "straining_the_adsorbate": 3.41, "joining_the_two_in_those_shapes": -4.92}, "rVV10's_term_within_the_whole_eV": -0.47, "bader_charges_e": {"net_on_the_adsorbate's_atoms": -0.56, "at_its_closest_bonds_before_and_after": {"adsorbate H (which had bonds to 1 Si)": [-0.68, -0.55], "adsorbate Cl (which had bonds to 1 Si)": [-0.78, -0.69], "adsorbate Si (which had bonds to 2 Cl and 2 H)": [2.91, 1.92], "surface Cu": [-0.01, -0.02]}}, "dipole_of_the_free_adsorbate_debye": 1.12, "work_function_clean_and_covered_eV": [4.53, 4.72], "d_band_centre_of_the_clean_site_from_the_fermi_level_eV": {"Cu": -2.84}, "vibrations": {"about": "Harmonic and unscaled. The slab is fixed but for atoms bonded to the adsorbate (unless 6.5 or more times as heavy as their partner), so some modes are partly the slab's. The zero-point change is with all of it fixed. The adsorbed list has only modes with over 12% of their kinetic energy on the adsorbate. Modes against the surface are rough, and those under 100 cm⁻¹ aren't listed.", "free_per_cm": [2277, 2264, 956, 874, 713, 596, 584, 522, 186], "adsorbed_per_cm": [1448, 1432, 1141, 1140, 746, 743, 388, 353, 245, 232, 149, 134, 122, 106], "change_of_zero_point_energy_on_adsorption_eV": -0.04}, "structure": {"about": "In Å, from the slab's nearest atom, with z along the outward normal.", "cell_ang": [[10.07, 0.0, 0.0], [0.0, 10.681, 0.0], [0.0, 0.0, 27.0]], "adsorbate": ["Si 1.27 -1.75 1.18", "H 0.06 -0.64 1.49", "H 2.47 -2.85 1.50", "Cl -0.06 -3.11 2.32", "Cl 2.60 -0.38 2.32"], "nearest_atoms_of_the_slab": ["Cu 0.00 0.00 0.00", "Cu 2.54 -3.49 0.00", "Cu -0.06 -3.56 -0.01", "Cu 2.60 0.07 -0.01", "Cu 1.27 -1.75 -1.22", "Cu -2.50 0.04 -0.05", "Cu 5.04 -3.53 -0.05", "Cu -1.29 -1.76 -1.25", "Cu 3.82 -1.73 -1.25", "Cu -2.55 -3.55 -0.07", "Cu 5.09 0.06 -0.07", "Cu 1.27 -5.30 -1.20", "Cu 1.27 1.81 -1.20", "Cu -1.23 1.81 -1.17", "Cu 3.77 -5.30 -1.17"]}}, "as_the_other_functionals_relaxed_it": {"rev-vdW-DF2": {"lattice_longer_by_percent": 1.3, "bond_from_its_Si_to_Cu_ang": 2.42}, "vdW-DF2": {"lattice_longer_by_percent": 5.4, "binding": "2 of its H are each bonded to 1 Cu of the surface; its Si is bonded to 5 Cu of the surface; 2 of its Cl are each bonded to 1 Cu of the surface.", "bond_from_its_H_to_Cu_ang": 1.71}}, "orbital_levels_from_the_vacuum_eV": {"about": "An empty level within 1.2 eV of the vacuum is left out.", "r²SCAN+rVV10": {"free_adsorbate": {"highest_filled": -8.08}}}, "runs_below": "They are those on the slab with its adsorbate, and any that ran out of memory. The references' had like inputs, and are left out with their warnings. The first steps were stopped after six on purpose, which the DFT code can call a failure.", "run_times": ["relaxations with a learned potential, and not DFT (77 atoms): 9 s on one shared H100.", "search for poses with the learned potential PET-MAD-S 1.6.0 and D3 (77 atoms): 1,123 s on 16 vCPUs (AMD EPYC).", "r²SCAN+rVV10 first steps from several poses in the DFT code, 3 runs (77 atoms): 732 to 1,678 s each on 8 vCPUs (AMD EPYC, Intel Xeon).", "r²SCAN+rVV10 relaxation, 2 runs (77 atoms): 263 to 1,239 s each on 8 vCPUs (Intel Xeon).", "r²SCAN+rVV10 forces at displaced structures, for vibrations, in the DFT code, 2 runs (77 atoms): 4,471 to 4,604 s each on 8 vCPUs (AMD EPYC, Intel Xeon).", "r²SCAN+rVV10 single point, 2 runs (77 atoms): 280 to 713 s each on 16 vCPUs (AMD EPYC, Intel Xeon).", "rev-vdW-DF2 relaxation, 2 runs (77 atoms): 138 to 221 s each on 8 vCPUs (AMD EPYC, Intel Xeon).", "rev-vdW-DF2 single point, 2 runs (77 atoms): 104 to 159 s each on 16 vCPUs (Intel Xeon).", "vdW-DF2 relaxation, 2 runs (77 atoms): 425 to 783 s each on 8 vCPUs (Intel Xeon).", "vdW-DF2 single point, 2 runs (77 atoms): 89 to 216 s each on 16 vCPUs (AMD EPYC, Intel Xeon)."]}